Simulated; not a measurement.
{"formula": "K2LiMn(CO3)(PO4)", "space_group": "P2_1/m", "property": "Bader charges", "method": {"name": "r²SCAN+U (U = 1.7 eV on Mn), with Bader's analysis of the density", "program": "our DFT code", "known_error": "In our tests on over 100 crystals, our DFT code's and VASP's mean charges of an element differed by 0.01 e in the median, and by about 0.3 e at most, in perchlorates, where our DFT code's match a calculation with all the electrons."}, "notes": ["Sites are numbered by element in the order of the structure's list, and are given only where an element's atoms differ by 0.05 e or more.", "A Bader charge is not an oxidation state: in a salt it's usually smaller, and in an alloy it also counts how the atoms share the space.", "Our own script averages the atoms' charges, and gives any maximum of the density on a bond between two like atoms of a non-metal or metalloid to those atoms.", "The remaining notes are on the crystal's structure and ground state.", "In our tests on oxides of divalent Mn or Ni, the gap in r²SCAN with a U was mostly too narrow, by up to 1.8 eV.", "r²SCAN+U can choose the wrong magnetic order, or give one to a crystal that really has none."], "values": {"mean_charges_e": {"K": 0.86, "Li": 0.92, "Mn": 1.57, "C": 2.34, "P": 3.86, "O": -1.49}, "charges_of_unlike_sites_e": {"O1": -1.57, "O2": -1.35, "O3": -1.37, "O4": -1.38, "O5": -1.58, "O6": -1.58}, "mean_basin_volumes_Å3": {"K": 18.1, "Li": 4.2, "Mn": 11.3, "C": 3.7, "P": 2.9, "O": 17.2}}, "structure": {"cell": {"a": 5.26, "b": 6.952, "c": 9.921, "beta": 91.9}, "sites": [["K", "4f", 0.2494, 0.0162, 0.239], ["Li", "2e", 0.8112, 0.25, 0.5041], ["Mn", "2e", 0.2672, 0.25, 0.8744], ["C", "2e", 0.2556, 0.25, 0.568], ["P", "2e", 0.7864, 0.25, 0.0776], ["O", "2e", 0.0747, 0.25, 0.0483], ["O", "2e", 0.098, 0.25, 0.6662], ["O", "2e", 0.1571, 0.25, 0.4474], ["O", "2e", 0.4967, 0.25, 0.5911], ["O", "2e", 0.6416, 0.25, 0.9395], ["O", "4f", 0.2729, 0.5683, 0.8399]], "relaxed_in": "r²SCAN+U (U = 1.7 eV on Mn)", "starting_structure": "a calculated one from the Materials Project"}, "ground_state": {"method": "r²SCAN+U", "program": "our DFT code", "energy_above_hull_meV_per_atom": 72, "magnetic_order": "antiferromagnetic"}, "run_times": {"this_property": ["Our DFT code, r²SCAN+U single point with Bader charges (52 atoms, 60 k-points, spin-polarised): 4.6 min on 16 vCPUs (Intel Xeon)."]}}